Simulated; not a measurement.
{"formula": "CsZnP3O9", "space_group": "R3", "property": "relaxed structure and formation energy", "method": {"name": "r²SCAN", "program": "dft", "known_error": "On oxides and halides in our tests, it missed measured formation enthalpies by 0.07 eV per atom and volumes by 1% on average. Its competing phases and elements may have used any of our builds. Put on one zero, their energies agreed within 0.13 meV per atom in nine of ten, but about one magnetic run in fifty ended in another state."}, "notes": ["A learned potential took the relaxation's first steps, and DFT finished it. No distortion of lower symmetry was looked for, except any that an order of spins or orbitals brings, so the crystal may be unstable against one.", "The hull is built from a list of measured and predicted phases of these elements, in the same method. Most of those were relaxed by a learned potential and then loosely by DFT, which in a few left the potential's cell as it was.", "A label such as O1 counts that element's sites, in the structure's order.", "The formation energy is relative to bcc Cs, hcp Zn, black P (measured enthalpies usually start from red P or else from white P, which lies higher) and O₂ molecules.", "Our list of phases has no other structure of this formula, so none was compared.", "The gap in r²SCAN is typically 20 to 30% too narrow, by our tests."], "values": {"formation_energy_eV_per_atom": -2.309, "energy_above_hull_meV_per_atom": 0, "cohesive_energy_eV_per_atom": 5.01, "band_gap_eV": 5.74, "gap_is_direct": false, "least_direct_gap_eV": 5.9, "density_g_per_cm3": 3.16, "volume_Å3_per_atom": 16.34, "magnetic_order": "none", "dimensions_of_bonding": 3, "is_polar": true, "nearest_neighbours_Å": {"P–O": 1.48, "Zn–O": 2.08, "Cs–O": 3.03}, "neighbours": {"Cs": "9 O (3 at 3.03, 3 at 3.05 and 3 at 3.42 Å) [3 more O at 3.80 Å]", "Zn": "6 O at 2.08 Å [ZnO₆ octahedron]", "P": "4 O (2 at 1.48, 1 at 1.61 and 1 at 1.62 Å)", "O1": "2 P at 1.61 and 1.62 Å (135° apart) and 1 Cs at 3.42 Å", "O2": "1 P at 1.48 Å, 1 Zn at 2.08 Å (P–O–Zn 137°) and 1 Cs at 3.03 Å", "O3": "1 P at 1.48 Å, 1 Zn at 2.08 Å (P–O–Zn 137°) and 1 Cs at 3.05 Å"}, "shortest_distances_of_other_pairs_Å": {"Cs–Zn": 3.7}, "lowest_mixture_of_other_formulas": [{"formula": "ZnP2O6", "space_group": "C2/c", "share_of_atoms": 0.643, "formation_energy_eV_per_atom": -2.219, "structure_is_from": "the Materials Project"}, {"formula": "CsPO3", "space_group": "P2_1/c", "share_of_atoms": 0.357, "formation_energy_eV_per_atom": -2.452, "structure_is_from": "the Materials Project"}], "energy_above_that_mixture_meV_per_atom": -6}, "structure": {"cell": {"a": 10.334, "c": 7.422}, "sites": [["Cs", "3a", 0, 0, 0], ["Zn", "3a", 0, 0, 0.4988], ["P", "9b", 0.0948, 0.3364, 0.3418], ["O", "9b", 0.0019, 0.3156, 0.8561], ["O", "9b", 0.0883, 0.1897, 0.3381], ["O", "9b", 0.1906, 0.0986, 0.6587]], "relaxed_in": "r²SCAN", "before_relaxation": {"source": "a guess, made by putting other elements into another crystal's structure, and relaxing or resizing it with learned potentials", "space_group": "R3", "cell": {"a": 10.367, "c": 7.402}, "sites": [["Cs", "3a", 0, 0, 0], ["Zn", "3a", 0, 0, 0.4971], ["P", "9b", 0.0948, 0.3366, 0.3406], ["O", "9b", 0.0023, 0.316, 0.8548], ["O", "9b", 0.0888, 0.1904, 0.3372], ["O", "9b", 0.1902, 0.0973, 0.6577]]}}, "notes_on_the_results": {"notes": ["Through its 6 O, Zn shares corners with 6 P. Through its 4 O, P shares corners with 2 Zn and 2 P (P–O–P 135°). That count leaves out Cs.", "The relaxed crystal is itself among the listed phases, one built by analogy with a form of RbZnP₃O₉.", "No moments survive from a start with parallel spins.", "The band gap is indirect, from the zone-boundary point k = (0.5, 0.5, 0) to Γ. The least direct gap lies at Γ. Here k is in the reciprocal axes of the conventional cell."]}, "run_times": {"relaxation_and_ground_state": ["The learned potential PET-MAD, first guess at the structure, which DFT may not use (14 atoms): 16 s on 4 vCPUs (AMD EPYC).", "r²SCAN single point, 2 runs (14 atoms): 22 s (176 k-points) and 25 s (54 k-points, spin-polarised) on 4 vCPUs (Intel Xeon).", "r²SCAN relaxation (14 atoms, 54 k-points, 6 steps): 20 s on 4 vCPUs (Intel Xeon).", "r²SCAN single point with band energies, 2 runs (14 atoms, 54 k-points): 11 s (bands at 10 k-points) and 27 s (bands at 52 k-points) on 4 vCPUs (Intel Xeon).", "Together these used 8.1 vCPU-minutes."]}}